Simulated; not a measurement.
{"formula": "Ba2IrNbO6", "space_group": "Fm-3m", "property": "effective masses", "method": {"name": "r²SCAN without spin–orbit coupling or phonons, as the bare bands' conductivity masses, averaged over each edge's carriers at 300 K", "program": "The DFT code and BoltzTraP2 26.3.1", "known_error": "We have no test on the edges of a gap that may lie between d levels, whose masses depend strongly on the functional."}, "notes": ["The distance to the next band is the least at one k-point, among the states within 0.1 eV of the edge.", "Spin–orbit coupling on its heavy atoms can change the masses markedly.", "The remaining notes are on the crystal's structure and ground state.", "In our tests on compounds of Rh, Ir, Pd, Pt or Au with oxygen or a halogen, the gap in r²SCAN was typically 30 to 50% narrower than HSE06's, which may itself be too wide.", "With spin–orbit coupling a gap in r²SCAN is usually too narrow, so it needn't be nearer the real one than the gap without."], "structure": {"cell": {"a": 8.113}, "sites": [["Ba", "8c", 0.25, 0.25, 0.25], ["Ir", "4a", 0, 0, 0], ["Nb", "4b", 0.5, 0.5, 0.5], ["O", "24e", 0.2542, 0, 0]], "relaxed_in": "r²SCAN", "starting_structure": "a calculated one from the Alexandria database"}, "values": {"electron_mass_mₑ": 0.42, "electron_density_of_states_mass_mₑ": 3.8, "effective_density_of_conduction_states_at_300_K_per_cm3": 1.8e+20, "conduction_bottom_at": "Γ", "distance_to_the_next_conduction_band_eV": 0.0, "hole_mass_mₑ": 1.9, "hole_density_of_states_mass_mₑ": 11, "effective_density_of_valence_states_at_300_K_per_cm3": 9.1e+20, "valence_top_at": "X", "distance_to_the_next_valence_band_eV": 0.0}, "ground_state": {"method": "r²SCAN", "program": "dft", "energy_above_hull_meV_per_atom": 10, "magnetic_order": "none"}, "notes_on_the_results": {"notes": ["The conduction band comes within 0.02 eV of its bottom at X too.", "Two bands meet at the conduction bottom.", "Two bands meet at the valence top."]}, "run_times": {"this_property": ["r²SCAN single point with band energies, 3 runs (10 atoms, 4×4×4 k-mesh): from 5 s (bands at 2 k-points) to 14 s (bands at 120 k-points) on 4 vCPUs (AMD EPYC), summing to 26 s.", "r²SCAN single point with band energies, 4 runs (10 atoms, 4×4×4 k-mesh): from 7 s (bands at 246 k-points) to 20 s (bands at 320 k-points) on 16 vCPUs (AMD EPYC), summing to 48 s.", "BoltzTraP2, band interpolation and Boltzmann transport (10 atoms, 4 bands, 595 irreducible k-points): 15 s on 4 vCPUs (Intel Xeon).", "Together these used 16 vCPU-minutes."]}}